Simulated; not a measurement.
{"formula": "TaPt6Ag", "space_group": "P4/mmm", "property": "optical response and colour of a metal", "method": {"name": "r²SCAN", "program": "dft", "known_error": "In our tests on 21 metals, its reflectance near 633 nm missed the measured one by 4 percentage points in the median, but by 19 to 28 in copper, TiN and AuAl₂, and in an earlier test by 38 in VN."}, "notes": ["The spectrum is that of independent particles, without local fields or spin–orbit coupling. The free electrons' damping isn't calculated, but taken as 0.1 eV. The transitions between bands are smeared by 0.1 eV, and their lifetimes, which would smooth peaks and dips, are left out.", "A reflectance is a flat surface's at normal incidence, and the colour is that of its mirror reflection in daylight. They and ε are means over polarisations. The film is free-standing and has that mean ε, and the sunlight is AM1.5G. The sphere is far smaller than the wavelength, and a value for a range is a mean over photon energy.", "The lowest plasmon is taken as the first energy at which ε₁ rises through zero with an ε₂ under 2, or under 5 if that zero is sharp."], "structure": {"cell": {"a": 3.984, "c": 7.865}, "sites": [["Ta", "1a", 0, 0, 0], ["Pt", "1c", 0.5, 0.5, 0], ["Pt", "1d", 0.5, 0.5, 0.5], ["Pt", "4i", 0, 0.5, 0.2409], ["Ag", "1b", 0, 0, 0.5]], "relaxed_in": "r²SCAN", "starting_structure": "a guess, made by putting other elements into another crystal's structure, and relaxing or resizing it with learned potentials"}, "values": {"unscreened_plasma_energy_of_free_electrons_eV": 4.74, "least_unscreened_plasma_energy_over_polarisations_eV": 4.04, "polarisation_of_plasmon_and_onset": "across c", "lowest_plasmon_eV": null, "interband_onset_eV": null, "reflectance_percent": {"450 nm": 66, "550 nm": 67, "633 nm": 62, "650 nm": 61}, "permittivity_at_633_nm": {"ε1": 9.0, "ε2": 39}, "interband_ε2": {"0.5 eV": 30, "0.75 eV": 40, "1 eV": 39, "1.25 eV": 39, "1.5 eV": 36, "2 eV": 40, "3 eV": 19, "5 eV": 7.2}, "colour_CIELAB": {"L*": 85, "a*": -2, "b*": 0, "C*": 2}, "sunlight_absorbed_by_an_opaque_piece_percent": 37, "daylight_through_a_10_nm_film_percent": 10, "width_of_hyperbolic_range_eV": 0.0, "absorption_of_a_small_sphere_in_water_um2_per_um3": {"400 to 700 nm": 8.8, "700 to 1350 nm": 3.4}, "mean_interband_ε2_from_800_to_2500_nm": 38}, "ground_state": {"method": "r²SCAN", "program": "dft", "energy_above_hull_meV_per_atom": 0, "magnetic_order": "none"}, "notes_on_the_results": {"notes": ["The free electrons' plasma energy is 4.74 eV (5.0 across c and 4.0 along c). The plasmon is given for light polarised across c, where the crystal conducts best. That polarisation's ε₁ first rises through zero at 0.87 eV, but with an ε₂ of 35 that is too damped to count as a plasmon. That polarisation has no plasmon up to 24 eV.", "Up to 8 eV, the mean ε₂ of the transitions between bands has local peaks of 40 at 0.9 eV and 43 at 2.1 eV. For light polarised across c, the ε₂ of the transitions between bands is already over 1 at 0.3 eV, the lowest energy that is looked at, so no onset is given.", "At 633 nm, depending on the polarisation, it reflects 64% across c and 58% along c, a contrast of 6 points.", "The absorption of a small sphere of it in water has no strong, clear peak between 0.5 and 5 eV, but rises to 72 μm² per μm³ by 5 eV. The sphere's plasmon needs ε₁ near −3.5 and a small ε₂.", "From 7.07 eV to 7.52 eV, ε₁ is negative for one polarisation and positive for another, and that is the widest of several such stretches. But to count as hyperbolic it has to be larger in size than ε₂ in both, and no such range is 0.05 eV wide. Within that stretch it comes nearest at 7.40 eV, where ε is 0.21 + 4.5i across c and −0.19 + 4.1i along c."]}, "run_times": {"this_property": ["r²SCAN single point with independent-particle optics (8 atoms, 486 k-points, 74 empty bands, k·p interpolation between the k-points): 26 min on 4 vCPUs (AMD EPYC)."]}}